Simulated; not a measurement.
{"formula": "K2BePo2", "space_group": "Ibam", "property": "orbital make-up of the electronic states", "method": {"name": "r²SCAN+rVV10, with Löwdin's projections of the states", "program": "our DFT code", "known_error": "In our tests on 61 crystals, our DFT code and VASP agreed within 0.05 eV on a centre and 1 point on a share nine times in ten, but another choice of orbitals often changes a share by 10 to 60% of itself, and typically moves a centre by 0.1 eV, or by 0.3 for an early metal's d and 0.7 for a metal's p."}, "notes": ["Our DFT code projects the states on free atoms' orbitals, made orthogonal by Löwdin's method, and our own script averages over energy, so counts and shares are approximate.", "A shell's centre is the mean energy of the middle 80% of its filled states, over all its element's atoms, and its marks are the means around their 10% and 90% points. Its count includes its share of the bonds, so a formally empty shell has one too.", "Energies are from the valence-band top, and states are counted down to −17 eV. A shell may have gaps between its marks, so its centre is a mean and needn't be a level. Weight in a distant band can pull a mark far out, and the centre too.", "The shares of the highest filled and the lowest empty state are means over any states that are degenerate with them. Those within 0.3 eV can differ, since a flatter band nearby can outweigh that state.", "These states are calculated without spin–orbit coupling, which would split Po 6p.", "The remaining notes are on the crystal's structure and ground state.", "Nearly all the compounds of Po from which the hull is built are copies of like elements' compounds, so a missing competing phase is likelier than usual.", "Without spin–orbit coupling, the gap in r²SCAN+rVV10 of a compound of Pb, Bi or Po can be far wider than the real one, as it is in PbTe and Bi₂Te₃.", "With spin–orbit coupling a gap in r²SCAN+rVV10 is usually too narrow, so it needn't be nearer the real one than the gap without."], "caution": "Some of these results are doubtful; see the notes after them.", "structure": {"cell": {"a": 7.272, "b": 14.065, "c": 6.799}, "sites": [["K", "8j", 0.1806, 0.3595, 0], ["Be", "4a", 0, 0, 0.25], ["Po", "8j", 0.1828, 0.1035, 0]], "relaxed_in": "r²SCAN+rVV10", "starting_structure": "a guess, made by putting other elements into another crystal's structure, with its cell estimated from like compounds, by learned potentials and a fit to DFT's volumes"}, "values": {"filled_shells": {"K 3p": {"electrons_per_atom": 6.0, "centre_eV": -13.96, "lower_mark_eV": -14.0, "upper_mark_eV": -13.9}, "Po 6p": {"electrons_per_atom": 4.7, "centre_eV": -1.32, "lower_mark_eV": -3.4, "upper_mark_eV": -0.2}}, "shares_within_0.3_eV_of_the_valence_band_top_percent": {"Po 6p": 95, "the rest": 5}, "shares_within_0.3_eV_of_the_conduction_band_bottom_percent": {"Po 6p": 6, "the rest": 94}, "shares_of_the_highest_filled_state_percent": {"Po 6p": 98, "the rest": 2}, "shares_of_the_lowest_empty_state_percent": {"Po 6p": 1, "the rest": 99}}, "ground_state": {"method": "r²SCAN+rVV10", "program": "our DFT code", "energy_above_hull_meV_per_atom": 0, "magnetic_order": "none"}, "notes_on_the_results": {"notes": ["The highest energy at which K 3p holds most of the states is −13.86 eV, and the next band begins 1.45 eV above that.", "The rest of the states lies in shells that aren't named, such as most elements' outer s, or in no orbital, as between the atoms. At the conduction-band bottom it is so large that the named shells are a poor description. Most metals' empty p shells aren't projected on, so their neighbours' counts and shares take in part of that weight."]}, "run_times": {"this_property": ["Our DFT code, r²SCAN+rVV10 single point with density of states (10 atoms, 4×4×4 k-mesh, 9×9×9 k-mesh for the density of states): 35 s on 16 vCPUs (Intel Xeon)."]}}